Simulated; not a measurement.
{"material": "Pd(001) on ZrO₂(110) (polar orthorhombic hafnia structure)", "family": "metal films on oxides and halides", "design": {"metal": "Pd(001)", "substrate": "o-ZrO2(110)"}, "interface": "Pd(001) on ZrO₂(110) (polar orthorhombic hafnia structure)", "metal_structure": "fcc", "model": "A clean film on a clean face, at 0 K. It is strained to a common cell with at least six of its atoms to a layer, and never to a smaller one or a multiple of that, even where the two lattices match, so it usually meets the face at many different sites. The work of adhesion is the work to part them, or twice the metal's surface energy if that is less. The contact angle follows from it by the Young–Dupré equation.", "method": "r²SCAN+rVV10 with PAW at 450 eV, in the DFT code. The learned potential PET-MAD searched for the face's reconstruction and the film's placing, and DFT relaxed the lowest that it found, with the ceramic's lower half held and the film's outer layers rigid. There is no dipole correction. Each material's crystal and surface energy, and an insulator's band edges, were calculated once beforehand, and aren't among this design's timed runs.", "check_against_measurements": {"summary": "The work of adhesion was compared with published wetting, mostly read at second hand (Harding 1970, Ogino 1973, Li 1992, Gladkikh 2015, and others). Nearly all is of liquid drops, whose works were divided by 0.78, the median ratio of the liquids' measured tensions to the calculated surface energies. On 46 pairs, changes were 0.73 J/m² off, against 0.84 for predicting none, but changes of substrate alone were no better than predicting none, and Fe, Co and Ni on silica came out about 1 J/m² too low. So the least change is supported only for a change of metal. A single contact angle, fitted to all pairs, does better, at 0.60. Pairs that reacted in the laboratory were left out, though some are allowed here, such as Ti on MgO. The angle was not scored, and the height and the barrier are unchecked. Three pairs that were found later, on Y₂O₃ and BaTiO₃, were missed by 0.4 to 0.6 J/m², and leave those figures nearly as they are. Only 16 of the listed crystals were compared, so the rest are unchecked, as are films of Sb, Bi and compounds.", "properties": {"work of adhesion": {"bar": "missed, with an error in a change of 0.73 J/m² where at most 0.45 was allowed, and 73% of signs right where 80% were needed", "least_change_taken_as_resolved": "0.8 J/m²"}}, "failed": {"a work of adhesion's change between two substrates": "an error in a change of 0.68 J/m², against a bar of 0.45 and 0.60 for predicting no change"}}, "known_limit": "The work to part is the strained film's, while the metal's surface energy is the unstrained one. The contact angle, the cap on the work of adhesion and any interface energy therefore mix the two, and may be biased where the strain changes the film's area by over 5%, as it does in this cell. The size of that bias wasn't calculated.", "work_of_adhesion_J_per_m2": 1.55, "work_to_part_J_per_m2": 1.55, "work_to_part_before_sides_relax_J_per_m2": 1.91, "work_to_part_by_PET_MAD_J_per_m2": 1.07, "contact_angle_degrees": 105, "metal_surface_energy_J_per_m2": 2.1, "ceramic_surface_energy_mean_of_both_faces_J_per_m2": 1.87, "first_layer_above_highest_ceramic_atom_angstrom": 2.07, "first_layer_to_nearest_ceramic_atom": {"Pd–O": {"least_angstrom": 2.05, "mean_angstrom": 2.56}, "Pd–Zr": {"least_angstrom": 2.68, "mean_angstrom": 3.05}}, "in_the_top_angstrom_of_a_cell_of_the_bare_face": "4 O and 2 Zr", "area_angstrom2": 111.5, "film_principal_strains": [-0.0201, -0.0611], "angle_as_laid_between_film_shortest_in_plane_bond_and_face_shortest_repeat_degrees": 43.8, "k_mesh": [4, 2, 1], "electron_barrier_with_HSE06_edges_eV": 2.87, "ceramic_HSE06_gap_on_its_mesh_eV": 5.52, "barrier_range_over_the_middle_atoms_eV": 0.39, "barrier_definition": "The bulk's HSE06 conduction edge, lined up on the electrostatic potential at the slab's middle atoms, less the slab's r²SCAN+rVV10 Fermi level. The range is the span of those atoms' line-ups. That span is between single sites of a thin, relaxed slab, and isn't the mean's error. In 173 test designs the innermost atoms alone moved the mean by at most about 0.25 eV.", "bulk_HSE06_and_r2SCAN_edges_seconds_on_16_CPUs": 137, "crystals": ["ZrO₂ is indexed in Pca21, with a = 5.271 Å, b = 5.061 Å, c = 5.084 Å, as DFT relaxed it. It started from the Materials Project's entry mp-556605, which PET-MAD relaxed first."], "structure_relaxed_by_PET_MAD": {"cell_angstrom": [[-7.308, 0.0, 0.0], [0.0, -15.253, 0.0], [0.0, 0.0, 28.795]], "elements": ["O", "O", "O", "O", "O", "O", "O", "O", "O", "Zr", "Zr", "Zr", "Zr", "Zr", "Zr", "O", "O", "O", "O", "O", "O", "Zr", "Zr", "Zr", "Zr", "Zr", "Zr", "O", "O", "O", "O", "O", "O", "O", "O", "O", "O", "O", "O", "O", "O", "O", "O", "O", "O", "Zr", "Zr", "Zr", "Zr", "Zr", "Zr", "O", "O", "O", "O", "O", "O", "Zr", "Zr", "Zr", "Zr", "Zr", "Zr", "O", "O", "O", "O", "O", "O", "O", "O", "O", "O", "O", "O", "O", "O", "O", "O", "O", "O", "Zr", "Zr", "Zr", "Zr", "Zr", "Zr", "O", "O", "O", "O", "O", "O", "Zr", "Zr", "Zr", "Zr", "Zr", "Zr", "O", "O", "O", "O", "O", "O", "O", "O", "O", "Pd", "Pd", "Pd", "Pd", "Pd", "Pd", "Pd", "Pd", "Pd", "Pd", "Pd", "Pd", "Pd", "Pd", "Pd", "Pd", "Pd", "Pd", "Pd", "Pd", "Pd", "Pd", "Pd", "Pd", "Pd", "Pd", "Pd", "Pd", "Pd", "Pd", "Pd", "Pd", "Pd", "Pd", "Pd", "Pd", "Pd", "Pd", "Pd", "Pd", "Pd", "Pd", "Pd", "Pd", "Pd", "Pd", "Pd", "Pd", "Pd", "Pd", "Pd", "Pd", "Pd", "Pd", "Pd", "Pd", "Pd", "Pd", "Pd", "Pd", "Pd", "Pd", "Pd", "Pd"], "positions_angstrom": [[-2.486, -8.962, 5.5], [-2.486, -3.877, 5.5], [-2.486, -14.046, 5.5], [-6.895, -6.737, 5.522], [-6.895, -1.652, 5.522], [-6.895, -11.821, 5.522], [-2.376, -6.33, 5.686], [-2.376, -1.245, 5.686], [-2.376, -11.414, 5.686], [-4.077, -10.152, 5.941], [-4.077, -5.068, 5.941], [-4.077, -15.236, 5.941], [-0.707, -10.244, 5.969], [-0.707, -5.159, 5.969], [-0.707, -0.075, 5.969], [-5.995, -9.323, 6.035], [-5.995, -4.239, 6.035], [-5.995, -14.407, 6.035], [-4.48, -6.889, 6.818], [-4.48, -1.805, 6.818], [-4.48, -11.974, 6.818], [-2.503, -7.635, 7.251], [-2.503, -2.55, 7.251], [-2.503, -12.719, 7.251], [-6.332, -7.603, 7.267], [-6.332, -2.519, 7.267], [-6.332, -12.688, 7.267], [-0.806, -8.898, 7.598], [-0.806, -3.813, 7.598], [-0.806, -13.982, 7.598], [-3.681, -9.427, 7.717], [-3.681, -4.342, 7.717], [-3.681, -14.511, 7.717], [-0.748, -6.336, 7.718], [-0.748, -1.252, 7.718], [-0.748, -11.421, 7.718], [-5.965, -8.905, 9.092], [-5.965, -3.821, 9.092], [-5.965, -13.99, 9.092], [-3.103, -6.914, 9.13], [-3.103, -1.83, 9.13], [-3.103, -11.998, 9.13], [-5.863, -6.356, 9.201], [-5.863, -1.271, 9.201], [-5.863, -11.44, 9.201], [-0.378, -10.147, 9.422], [-0.378, -5.062, 9.422], [-0.378, -15.231, 9.422], [-4.197, -10.186, 9.591], [-4.197, -5.102, 9.591], [-4.197, -0.018, 9.591], [-2.206, -9.458, 10.001], [-2.206, -4.374, 10.001], [-2.206, -14.542, 10.001], [-0.689, -6.906, 10.479], [-0.692, -1.834, 10.472], [-0.693, -11.991, 10.475], [-6.026, -7.624, 10.904], [-6.036, -2.547, 10.907], [-6.032, -12.721, 10.894], [-2.51, -7.618, 11.057], [-2.528, -2.536, 11.049], [-2.514, -12.71, 11.053], [-4.367, -8.906, 11.249], [-4.36, -3.824, 11.266], [-4.362, -13.995, 11.269], [-7.117, -9.43, 11.328], [-7.099, -4.372, 11.348], [-7.125, -14.532, 11.335], [-4.219, -6.365, 11.38], [-4.267, -1.284, 11.366], [-4.238, -11.459, 11.355], [-2.238, -8.891, 12.764], [-2.182, -3.808, 12.756], [-2.207, -13.974, 12.79], [-6.522, -6.875, 12.787], [-6.588, -1.811, 12.8], [-6.555, -11.994, 12.765], [-2.041, -6.373, 12.892], [-2.104, -1.274, 12.832], [-2.064, -11.457, 12.859], [-3.897, -10.193, 13.085], [-3.868, -5.105, 13.139], [-3.9, -15.259, 13.111], [-0.396, -10.196, 13.149], [-0.36, -5.102, 13.196], [-0.43, -0.005, 13.184], [-5.689, -9.471, 13.669], [-5.655, -4.356, 13.741], [-5.734, -14.586, 13.695], [-4.191, -6.9, 14.305], [-4.194, -1.812, 14.269], [-4.208, -11.993, 14.204], [-2.213, -7.7, 14.581], [-2.224, -2.594, 14.54], [-2.243, -12.719, 14.591], [-6.083, -7.693, 14.645], [-6.112, -2.522, 14.653], [-6.087, -12.76, 14.62], [-0.536, -8.872, 14.669], [-0.503, -3.775, 14.771], [-0.557, -13.954, 14.794], [-3.213, -9.537, 14.971], [-3.118, -4.433, 14.993], [-3.294, -14.49, 14.981], [-0.423, -6.42, 14.996], [-0.571, -1.297, 14.961], [-0.419, -11.454, 14.966], [-9.732, -4.934, 16.957], [-7.449, -3.441, 17.088], [-8.808, -8.675, 17.218], [-7.411, -6.332, 17.067], [-5.198, -4.855, 17.096], [-10.966, -2.585, 17.124], [-9.539, -12.469, 17.272], [-7.332, -10.989, 17.012], [-5.926, -8.667, 17.216], [-11.073, -7.167, 17.069], [-8.694, -16.281, 17.0], [-7.284, -14.018, 17.035], [-5.083, -12.459, 17.143], [-11.015, -10.109, 16.896], [-5.854, -16.373, 17.138], [-10.986, -14.799, 16.968], [-11.032, -4.837, 19.311], [-9.217, -2.922, 19.203], [-11.073, -8.678, 19.268], [-9.246, -6.758, 19.178], [-7.428, -4.872, 19.314], [-5.595, -2.974, 19.198], [-11.045, -12.491, 19.414], [-9.229, -10.56, 19.211], [-7.389, -8.666, 19.403], [-5.586, -6.732, 19.201], [-11.078, -16.27, 19.246], [-9.219, -14.429, 19.182], [-7.409, -12.487, 19.277], [-5.566, -10.599, 19.144], [-7.386, -16.294, 19.337], [-5.57, -14.37, 19.151], [-9.234, -4.855, 21.349], [-7.408, -2.948, 21.349], [-9.234, -8.668, 21.349], [-7.408, -6.761, 21.349], [-5.581, -4.855, 21.349], [-11.061, -2.948, 21.349], [-9.234, -12.481, 21.349], [-7.408, -10.574, 21.349], [-5.581, -8.668, 21.349], [-11.061, -6.761, 21.349], [-9.234, -16.294, 21.349], [-7.408, -14.388, 21.349], [-5.581, -12.481, 21.349], [-11.061, -10.574, 21.349], [-5.581, -16.294, 21.349], [-11.061, -14.388, 21.349], [-11.061, -4.855, 23.295], [-9.234, -2.948, 23.295], [-11.061, -8.668, 23.295], [-9.234, -6.761, 23.295], [-7.408, -4.855, 23.295], [-5.581, -2.948, 23.295], [-11.061, -12.481, 23.295], [-9.234, -10.574, 23.295], [-7.408, -8.668, 23.295], [-5.581, -6.761, 23.295], [-11.061, -16.294, 23.295], [-9.234, -14.388, 23.295], [-7.408, -12.481, 23.295], [-5.581, -10.574, 23.295], [-7.408, -16.294, 23.295], [-5.581, -14.388, 23.295]]}, "structure_relaxed_by_DFT": {"cell_angstrom": [[-7.308, 0.0, 0.0], [0.0, -15.253, 0.0], [0.0, 0.0, 28.795]], "elements": ["O", "O", "O", "O", "O", "O", "O", "O", "O", "Zr", "Zr", "Zr", "Zr", "Zr", "Zr", "O", "O", "O", "O", "O", "O", "Zr", "Zr", "Zr", "Zr", "Zr", "Zr", "O", "O", "O", "O", "O", "O", "O", "O", "O", "O", "O", "O", "O", "O", "O", "O", "O", "O", "Zr", "Zr", "Zr", "Zr", "Zr", "Zr", "O", "O", "O", "O", "O", "O", "Zr", "Zr", "Zr", "Zr", "Zr", "Zr", "O", "O", "O", "O", "O", "O", "O", "O", "O", "O", "O", "O", "O", "O", "O", "O", "O", "O", "Zr", "Zr", "Zr", "Zr", "Zr", "Zr", "O", "O", "O", "O", "O", "O", "Zr", "Zr", "Zr", "Zr", "Zr", "Zr", "O", "O", "O", "O", "O", "O", "O", "O", "O", "Pd", "Pd", "Pd", "Pd", "Pd", "Pd", "Pd", "Pd", "Pd", "Pd", "Pd", "Pd", "Pd", "Pd", "Pd", "Pd", "Pd", "Pd", "Pd", "Pd", "Pd", "Pd", "Pd", "Pd", "Pd", "Pd", "Pd", "Pd", "Pd", "Pd", "Pd", "Pd", "Pd", "Pd", "Pd", "Pd", "Pd", "Pd", "Pd", "Pd", "Pd", "Pd", "Pd", "Pd", "Pd", "Pd", "Pd", "Pd", "Pd", "Pd", "Pd", "Pd", "Pd", "Pd", "Pd", "Pd", "Pd", "Pd", "Pd", "Pd", "Pd", "Pd", "Pd", "Pd"], "positions_angstrom": [[-2.486, -8.962, 5.5], [-2.486, -3.877, 5.5], [-2.486, -14.046, 5.5], [-6.895, -6.737, 5.522], [-6.895, -1.652, 5.522], [-6.895, -11.821, 5.522], [-2.376, -6.33, 5.686], [-2.376, -1.245, 5.686], [-2.376, -11.414, 5.686], [-4.077, -10.152, 5.941], [-4.077, -5.068, 5.941], [-4.077, -15.236, 5.941], [-0.707, -10.244, 5.969], [-0.707, -5.159, 5.969], [-0.707, -0.075, 5.969], [-5.995, -9.323, 6.035], [-5.995, -4.239, 6.035], [-5.995, -14.407, 6.035], [-4.48, -6.889, 6.818], [-4.48, -1.805, 6.818], [-4.48, -11.974, 6.818], [-2.503, -7.635, 7.251], [-2.503, -2.55, 7.251], [-2.503, -12.719, 7.251], [-6.332, -7.603, 7.267], [-6.332, -2.519, 7.267], [-6.332, -12.688, 7.267], [-0.806, -8.898, 7.598], [-0.806, -3.813, 7.598], [-0.806, -13.982, 7.598], [-3.681, -9.427, 7.717], [-3.681, -4.342, 7.717], [-3.681, -14.511, 7.717], [-0.748, -6.336, 7.718], [-0.748, -1.252, 7.718], [-0.748, -11.421, 7.718], [-5.965, -8.905, 9.092], [-5.965, -3.821, 9.092], [-5.965, -13.99, 9.092], [-3.103, -6.914, 9.13], [-3.103, -1.83, 9.13], [-3.103, -11.998, 9.13], [-5.863, -6.356, 9.201], [-5.863, -1.271, 9.201], [-5.863, -11.44, 9.201], [-0.378, -10.147, 9.422], [-0.378, -5.062, 9.422], [-0.378, -15.231, 9.422], [-4.197, -10.186, 9.591], [-4.197, -5.102, 9.591], [-4.197, -0.018, 9.591], [-2.206, -9.458, 10.001], [-2.206, -4.374, 10.001], [-2.206, -14.542, 10.001], [-0.688, -6.908, 10.469], [-0.69, -1.836, 10.466], [-0.69, -11.997, 10.463], [-6.024, -7.625, 10.896], [-6.033, -2.546, 10.904], [-6.03, -12.723, 10.887], [-2.507, -7.616, 11.052], [-2.521, -2.536, 11.048], [-2.512, -12.708, 11.047], [-4.368, -8.903, 11.245], [-4.363, -3.822, 11.263], [-4.362, -13.993, 11.265], [-7.115, -9.43, 11.322], [-7.097, -4.371, 11.343], [-7.115, -14.538, 11.329], [-4.219, -6.363, 11.377], [-4.254, -1.283, 11.362], [-4.239, -11.457, 11.352], [-2.227, -8.899, 12.741], [-2.184, -3.817, 12.742], [-2.193, -13.986, 12.765], [-6.517, -6.879, 12.773], [-6.562, -1.82, 12.79], [-6.552, -11.994, 12.754], [-2.038, -6.378, 12.87], [-2.081, -1.286, 12.829], [-2.054, -11.462, 12.832], [-3.891, -10.19, 13.073], [-3.866, -5.103, 13.12], [-3.89, -15.267, 13.097], [-0.391, -10.196, 13.141], [-0.36, -5.106, 13.186], [-0.406, -0.022, 13.179], [-5.686, -9.477, 13.662], [-5.652, -4.374, 13.743], [-5.714, -14.584, 13.69], [-4.183, -6.902, 14.29], [-4.18, -1.822, 14.246], [-4.194, -11.994, 14.186], [-2.21, -7.703, 14.559], [-2.21, -2.593, 14.535], [-2.23, -12.73, 14.551], [-6.08, -7.696, 14.626], [-6.089, -2.539, 14.65], [-6.071, -12.757, 14.598], [-0.532, -8.881, 14.666], [-0.504, -3.782, 14.747], [-0.544, -13.963, 14.771], [-3.204, -9.528, 14.946], [-3.12, -4.414, 14.977], [-3.275, -14.494, 14.952], [-0.431, -6.425, 14.97], [-0.525, -1.303, 14.954], [-0.419, -11.464, 14.944], [-9.704, -4.926, 16.94], [-7.429, -3.383, 17.055], [-8.86, -8.657, 17.168], [-7.381, -6.353, 17.035], [-5.202, -4.837, 17.033], [-11.027, -2.617, 17.072], [-9.564, -12.452, 17.219], [-7.374, -10.954, 16.978], [-5.923, -8.685, 17.169], [-11.102, -7.15, 16.983], [-8.802, -16.285, 16.993], [-7.341, -14.03, 16.978], [-5.163, -12.462, 17.135], [-11.046, -10.152, 16.865], [-5.88, -16.347, 17.116], [-11.038, -14.756, 16.931], [-11.062, -4.839, 19.263], [-9.231, -2.947, 19.146], [-11.051, -8.663, 19.212], [-9.252, -6.731, 19.116], [-7.415, -4.868, 19.258], [-5.598, -2.957, 19.152], [-11.064, -12.498, 19.35], [-9.232, -10.566, 19.163], [-7.407, -8.652, 19.333], [-5.584, -6.746, 19.145], [-11.054, -16.273, 19.185], [-9.218, -14.414, 19.132], [-7.396, -12.487, 19.223], [-5.562, -10.577, 19.116], [-7.415, -16.31, 19.292], [-5.584, -14.396, 19.112], [-9.234, -4.854, 21.272], [-7.407, -2.947, 21.272], [-9.234, -8.667, 21.272], [-7.407, -6.76, 21.272], [-5.58, -4.854, 21.272], [-11.061, -2.947, 21.272], [-9.234, -12.48, 21.272], [-7.407, -10.574, 21.272], [-5.58, -8.667, 21.272], [-11.061, -6.76, 21.272], [-9.234, -16.293, 21.272], [-7.407, -14.387, 21.272], [-5.58, -12.48, 21.272], [-11.061, -10.574, 21.272], [-5.58, -16.293, 21.272], [-11.061, -14.387, 21.272], [-11.061, -4.854, 23.218], [-9.234, -2.947, 23.218], [-11.061, -8.667, 23.218], [-9.234, -6.76, 23.218], [-7.407, -4.854, 23.218], [-5.58, -2.947, 23.218], [-11.061, -12.48, 23.218], [-9.234, -10.574, 23.218], [-7.407, -8.667, 23.218], [-5.58, -6.76, 23.218], [-11.061, -16.293, 23.218], [-9.234, -14.387, 23.218], [-7.407, -12.48, 23.218], [-5.58, -10.574, 23.218], [-7.407, -16.293, 23.218], [-5.58, -14.387, 23.218]]}, "run_times": ["search of a film's placings with PET-MAD (172 atoms): 224 s on 16 vCPUs (AMD EPYC).", "r²SCAN+rVV10 relaxation of a slab, 5 runs (64 to 172 atoms): 108 to 1,505 s each on 16 vCPUs (AMD EPYC, Intel Xeon).", "r²SCAN+rVV10 levels of a slab (172 atoms): 316 s on 16 vCPUs (Intel Xeon)."]}